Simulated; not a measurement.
{"formula": "Rb2NbCl6", "space_group": "I4/mmm", "property": "dielectric response", "method": {"name": "r²SCAN+rVV10 finite displacements for the vibrations and the Born charges, by forces and Berry phases, and HSE06 perturbation theory for the electronic permittivity, at 0 K, in its magnetic order and averaged over that order's domains", "program": "dft", "known_error": "In our tests of this method on magnetic insulators in which HSE06 gave a value, most of them with a U, the electronic permittivity was typically 5% from the measured one (12 crystals, whose mean errors reached 10%), and the static one typically 7% (15, many measured at room temperature, whose mean errors reached 21%), but no tested crystal had a moment on a 4d or 5d metal."}, "notes": ["Perturbation theory here doesn't take r²SCAN with spin, so the electronic permittivity is HSE06's, on the same structure.", "The indices and the reflectance, at normal incidence, hold well below the gap and above the vibrations, and the polarisability is by Clausius and Mossotti's relation. A single permittivity is a mean over directions, and the single index and the reflectance follow from the mean electronic permittivity. The principal indices are listed lowest first, and the birefringence is their spread.", "Tensors have x along a and y in the plane of a and b, and a Born tensor is that of the atom at its site's listed position, with a row for each direction of the field. An element's sites are numbered in the structure's order.", "The listed frequencies are harmonic, at Γ and transverse, with each degenerate set given once, and a negative one is imaginary. Stability away from Γ wasn't calculated.", "The remaining notes are on the crystal's structure and ground state.", "Without a U, the gap in r²SCAN+rVV10 of a compound with moments on an open d shell can be several times too narrow.", "r²SCAN+rVV10 can choose the wrong magnetic order, or give one to a crystal that really has none."], "caution": "Some of these results are doubtful; see the notes after them.", "structure": {"cell": {"a": 7.217, "c": 9.487}, "sites": [["Rb", "4d", 0, 0.5, 0.25], ["Nb", "2a", 0, 0, 0], ["Cl", "4e", 0, 0, 0.2507], ["Cl", "8h", 0.2393, 0.2393, 0]], "relaxed_in": "r²SCAN+rVV10", "starting_structure": "a calculated one from the Materials Project"}, "values": {"static_permittivity": null, "electronic_permittivity": 3.03, "ionic_permittivity": null, "refractive_index": 1.74, "principal_refractive_indices": [1.734, 1.734, 1.756], "birefringence": 0.022, "reflectance_below_the_gap": 0.073, "electronic_polarisability_Å3_per_formula_unit": 23.8, "static_permittivity_tensor": null, "electronic_permittivity_tensor": [[3.01, 0, 0], [0, 3.01, 0], [0, 0, 3.08]], "born_charges_e": [{"site": "Rb", "mean": 1.25}, {"site": "Nb", "mean": 4.16, "tensor": [[3.81, 0, 0], [0, 3.81, 0], [0, 0, 4.86]]}, {"site": "Cl1", "mean": -1.14, "tensor": [[-0.68, 0, 0], [0, -0.68, 0], [0, 0, -2.06]]}, {"site": "Cl2", "mean": -1.1, "tensor": [[-1.24, -0.6, 0], [-0.6, -1.24, 0], [0, 0, -0.81]]}], "infrared_active_frequencies_cm-1": [68, 72, 108, 153, 168, 309, 338], "permittivity_that_each_adds": null, "other_optical_frequencies_cm-1": [-64, 29, 56, 65, 77, 106, 153, 263, 269, 343], "highest_polar_longitudinal_frequency_cm-1": 381}, "ground_state": {"method": "r²SCAN+rVV10", "program": "dft", "energy_above_hull_meV_per_atom": 0, "magnetic_order": "antiferromagnetic"}, "notes_on_the_results": {"notes": ["The static permittivity is too unsure to count as a result. A vibration at Γ is imaginary, at 64i cm⁻¹, so in r²SCAN+rVV10 the crystal would distort, unless zero-point motion or heat holds it. The ions' response holds only at a minimum. Moving the atoms along the vibration at 64i cm⁻¹ would lower the space group to C2/m, or further, depending on how its components are combined. As calculated, the static permittivity would be 6.45 in the plane of a and b and 6.36 along c, with a mean of 6.42.", "The lowest optical vibration's kinetic energy is 79% Cl and 21% Rb, and the highest one's 100% Cl.", "By site, the lowest vibration's kinetic energy is 47% Cl1, 32% Cl2 and 21% Rb.", "Where the gap without exact exchange is narrow or closed, as it is here, HSE06's electronic permittivity can be far off.", "The structure's symmetry forbids piezoelectricity.", "For comparison, the crystal was relaxed again and calculated wholly in PBEsol, with a U of 3.5 eV on Nb, without dispersion forces. Its volume there is 2.7% larger. Its gap on the k-mesh is then 1.53 eV. That gives a mean electronic permittivity of 3.16 and a static one of 8.39, with the lowest vibration at 4 cm⁻¹. That relaxation, and any run in PBEsol with phonons or Berry phases, count in this record's times, but not in its values."]}, "run_times": {"this_property": ["r²SCAN+rVV10 finite-difference Γ-point phonons with their ground state (18 atoms, 72 k-points, spin-polarised): 8.6 min on 16 vCPUs (AMD EPYC).", "r²SCAN+rVV10 single point with Berry-phase polarisation, 14 runs (18 atoms, 144 k-points, spin-polarised): 14 s to 2.8 min each on 16 vCPUs (AMD EPYC), summing to 16 min.", "HSE06 single point (18 atoms, 32 k-points, spin-polarised): 47 s on 16 vCPUs (AMD EPYC).", "HSE06 DFPT permittivity and Born charges with their ground state (18 atoms, 32 k-points, further k-points of its own for the field's response, spin-polarised): 5.9 min on 32 vCPUs (AMD EPYC).", "PBEsol+U single point, 5 runs (18 atoms, spin-polarised): from 10 s (16 k-points, light settings) to 20 s (72 k-points) on 4 vCPUs (AMD EPYC), summing to 69 s.", "PBEsol+U search for the lowest filling of the orbitals, 2 runs (18 atoms, spin-polarised, light settings): 5 s (4 k-points) and 36 s (8 k-points) on 4 vCPUs (AMD EPYC).", "PBEsol+U relaxation (18 atoms, 32 k-points, spin-polarised, 6 steps): 14 s on 16 vCPUs (AMD EPYC).", "PBEsol+U single point with band energies, 3 runs (18 atoms, 72 k-points, spin-polarised): from 9 s (bands at 7 k-points) to 19 s (bands at 43 k-points) on 16 vCPUs (AMD EPYC), summing to 39 s.", "PBEsol+U DFPT Γ-point phonons, permittivity and Born charges with their ground state (18 atoms, 32 k-points, 32-point k-mesh for the field's response in a reduced basis, spin-polarised): 14 min on 16 vCPUs (AMD EPYC).", "Together these used 14 vCPU-hours."]}}